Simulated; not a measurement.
{"material": "amorphous Hf₅₃Sr₄₇ oxide", "nominal_atomic_percent": {"Hf": 20.95, "O": 60.47, "Sr": 18.58}, "how_its_cells_were_made": "The learned potential PET-MAD-S 1.6 cooled 6 melts of about 100 atoms (starting temperature 4300 to 4500 K) at 94 to 300 K/ps, with its pressure corrected to DFT's, to 45% of their starting temperature, and then to 300 K in a few ps. VASP, in r²SCAN+rVV10 without spin, then relaxed each glass's atoms and volume at 0 K. Springs kept the hot anions from pairing. So fast a quench leaves more disorder than a real glass has, and the composition may really crystallise or unmix.", "cell": "Number 6 of 6. One cell's values scatter about the glass's.", "atoms_in_the_cell": {"Hf": 21, "O": 61, "Sr": 19}, "structure": {"method": "A learned potential's quench, last relaxed in r²SCAN+rVV10 by our DFT code.", "cubic_cell_side_angstrom": 11.665, "positions_angstrom": {"Hf": [[4.89, 7.56, 1.91], [8.12, 10.17, 10.3], [0.03, 5.98, 1.34], [9.8, 7.09, 3.65], [1.87, 0.49, 5.22], [11.5, 11.47, 11.26], [3.31, 6.93, 7.2], [9.88, 3.35, 2.33], [2.89, 5.93, 3.76], [9.06, 4.67, 5.67], [7.44, 10.5, 7.22], [6.44, 1.27, 9.36], [4.55, 11.57, 6.5], [8.7, 1.59, 11.56], [4.19, 2.59, 4.34], [0.55, 2.7, 10.75], [10.56, 10.74, 5.33], [11.46, 0.62, 2.59], [11.07, 7.89, 10.4], [8.02, 7.11, 0.42], [5.03, 10.63, 3.52]], "O": [[1.01, 0.75, 9.78], [3.05, 7.83, 2.85], [9.36, 8.74, 9.58], [5.85, 8.82, 3.08], [3.27, 1.59, 6.34], [4.64, 2.9, 2.43], [2.89, 4.16, 4.72], [0.43, 9.68, 10.46], [5.24, 6.84, 7.02], [6.61, 11.5, 2.7], [1.76, 5.36, 2.21], [7.76, 5.94, 10.42], [9.8, 0.03, 3.7], [0.95, 7.09, 11.56], [2.37, 1.54, 3.69], [7.15, 0.36, 11.25], [4.82, 6.04, 3.42], [8.61, 7.81, 2.23], [10.13, 3.48, 6.86], [0.34, 3.71, 9.06], [8.95, 11.5, 6.28], [11.52, 2.6, 3.16], [0.21, 0.54, 6.4], [2.79, 8.08, 8.65], [8.13, 6.11, 4.44], [11.39, 4.02, 0.51], [6.35, 6.22, 1.16], [0.59, 11.05, 4.06], [4.12, 8.17, 0.22], [9.81, 1.37, 1.58], [11.65, 10.6, 1.42], [2.99, 5.13, 7.81], [5.43, 3.0, 9.14], [6.57, 9.7, 8.96], [10.41, 1.63, 10.51], [2.26, 6.85, 5.48], [8.06, 8.68, 6.84], [11.35, 6.67, 8.94], [9.94, 8.91, 4.56], [10.04, 5.35, 2.45], [2.43, 3.31, 10.99], [5.95, 10.19, 5.78], [11.64, 7.43, 2.75], [8.09, 3.22, 1.06], [7.94, 2.65, 9.97], [8.02, 5.33, 7.26], [7.33, 8.9, 11.66], [5.9, 3.34, 5.06], [10.62, 5.91, 5.4], [3.16, 10.59, 5.18], [6.19, 0.69, 7.41], [4.8, 0.56, 10.24], [0.07, 9.45, 6.45], [8.28, 11.63, 8.85], [3.54, 11.05, 8.07], [10.05, 6.83, 0.09], [8.77, 3.35, 4.03], [3.85, 10.79, 2.01], [9.52, 11.04, 11.46], [0.76, 1.27, 0.76], [5.06, 0.75, 4.6]], "Sr": [[1.98, 9.07, 1.05], [6.68, 4.52, 3.02], [5.11, 0.88, 0.98], [7.12, 7.3, 8.56], [1.93, 5.58, 9.93], [6.35, 4.23, 11.14], [2.1, 3.05, 1.85], [10.26, 1.38, 8.0], [4.4, 9.7, 9.97], [1.3, 8.78, 4.39], [5.57, 4.34, 7.16], [1.35, 10.26, 8.26], [3.17, 1.85, 9.02], [0.83, 4.31, 6.5], [8.6, 10.21, 2.13], [7.58, 1.23, 4.55], [9.57, 4.61, 9.2], [6.54, 7.75, 5.13], [10.24, 7.75, 7.02]]}}, "density": {"method": "The volume that VASP's r²SCAN+rVV10 gave after the learned potential's quench.", "known_error": "It was 4% from the measured density (root mean square) in 45 oxide glasses and dense films.", "g_per_cm3": 6.68}, "thermal_conductivity": {"method": "Calculated by the harmonic theory of Allen and Feldman, in r²SCAN+rVV10 without spin, by our plane-wave PAW DFT code. That relaxed the cell's atoms again at its volume, to 0.003 eV/Å, and found its force constants by perturbation theory, at 500 eV and Γ. They were interpolated to 4×4×4 wavevectors, with the long-ranged forces of the Born charges. A mode's diffusivity sums its couplings to the others by the heat flux, and we gave that sum's delta function a Gaussian's standard deviation of 0.9 meV, which is four spacings of the lower half of the modes. The modes have Bose–Einstein statistics, and the structure is frozen at every temperature. Anharmonicity, the long free paths of sound waves, any electrons' heat and a film's interfaces are left out.", "known_error": "It usually reads low, and it failed its check on films. For about 55 bulk oxide glasses at room temperature, it gave a median 0.8 of the measured value, and 0.65 to 1.1 for eight in ten. About a quarter of those were measured as diffusivities, which we multiplied by our own heat capacities. For 19 oxide and nitride films the median was 0.8 too, but that range was 0.5 to 1.6, and it predicted the changes between one laboratory's films no better than assuming none. In–Zn and In–Ga–Zn oxides read 0.45 to 0.75, and no oxide of Hf or Zr could be checked. Other temperatures are nearly unchecked, and the cold values can be much lower still, as Si₃N₄'s was at 100 K.", "at_300_k_w_per_m_k": 0.625, "along_x_y_and_z_at_300_k_w_per_m_k": [0.593, 0.644, 0.637], "by_temperature_w_per_m_k": {"100 K": 0.36, "150 K": 0.464, "200 K": 0.538, "250 K": 0.589, "300 K": 0.625, "400 K": 0.668, "500 K": 0.692, "600 K": 0.706}}, "dielectric_response": {"method": "Perturbation theory in r²SCAN+rVV10 by our DFT code, on a shifted 2×2×2 mesh, with the ions' part from the harmonic modes at Γ. One soft mode can dominate that part in a cell.", "known_error": "These weren't themselves checked against measurements. In 356 oxide cells both constants were a median 2% above those of a method in VASP, whose static constant erred by about 25% against measured oxides. That one was 1.6 to 1.8 times too high for five of nine films with much La or Zr, and only 0.4 to 0.6 of the four highest measured constants, those of Nb₂O₅, SrTa₂O₆, LaLuO₃ and a bismuth borate.", "electronic_dielectric_constant": 3.53, "static_dielectric_constant": 14.3, "mean_born_charges_e": {"Hf": 4.35, "O": -2.28, "Sr": 2.5}}, "notes_on_the_results": {"remarks": ["1 of the 6 melts showed Bragg peaks at first, and ended amorphous only when cooled again, faster."]}, "run_times": ["r²SCAN+rVV10 relaxation, perturbation theory with a field and Allen–Feldman sums in our DFT code (101 atoms): 1,119 s on 16 vCPUs (AMD EPYC)."]}